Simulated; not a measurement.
{"formula": "V6O7F5", "space_group": "P1", "property": "relaxed structure and formation energy", "method": {"name": "r²SCAN+U (U = 1 eV on V)", "program": "dft", "known_error": "On oxides and halides with a U in our tests, it missed measured formation enthalpies by 0.03 eV per atom and volumes by 1% on average. Its competing phases and elements may have used any of our builds. Put on one zero, their energies agreed within 0.13 meV per atom in nine of ten, but about one magnetic run in fifty ended in another state."}, "notes": ["A learned potential took the relaxation's first steps, and DFT finished it. No distortion of lower symmetry was looked for, except any that an order of spins or orbitals brings, so the crystal may be unstable against one.", "The hull is built from a list of measured and predicted phases of these elements, in the same method. Most of those were relaxed by a learned potential and then loosely by DFT, which in a few left the potential's cell as it was.", "The energies of the metals with a U, and of O₂, F₂ and Cl₂, each have a shift that is fitted to measured formation enthalpies.", "In our tests on fluorides of Cr and Co, the method favoured the metal's higher valence by about 0.2 eV per metal atom, which bears on the energy above the hull.", "A label such as V1 counts that element's sites, in the structure's order.", "The formation energy is relative to V's fitted energy, O₂'s fitted energy and F₂'s fitted energy.", "The relaxed crystal is itself among the listed phases, one from the Materials Project.", "In our tests on oxides, the gap in r²SCAN with a U missed measured ones by 0.5 eV on average, and was about as often too wide as too narrow.", "r²SCAN+U can choose the wrong magnetic order, or give one to a crystal that really has none."], "caution": "Some of these results are doubtful; see the notes after them.", "structure": {"cell": {"a": 5.525, "b": 5.508, "c": 7.218, "alpha": 72.37, "beta": 72.81, "gamma": 71.57}, "sites": [["V", "1a", 0, 0, 0], ["V", "1a", 0.0029, 0.0798, 0.5188], ["V", "1a", 0.3095, 0.3745, 0.1776], ["V", "1a", 0.3567, 0.3624, 0.6732], ["V", "1a", 0.6478, 0.7221, 0.8362], ["V", "1a", 0.6512, 0.719, 0.3437], ["O", "1a", 0.1003, 0.1454, 0.708], ["O", "1a", 0.2998, 0.7277, 0.0131], ["O", "1a", 0.3498, 0.0231, 0.3415], ["O", "1a", 0.5587, 0.6054, 0.6383], ["O", "1a", 0.6434, 0.0702, 0.6662], ["O", "1a", 0.7613, 0.8008, 0.0446], ["O", "1a", 0.9525, 0.4071, 0.3474], ["F", "1a", 0.0346, 0.6793, 0.6662], ["F", "1a", 0.2209, 0.2677, 0.9744], ["F", "1a", 0.423, 0.4776, 0.3731], ["F", "1a", 0.698, 0.3336, 0.01], ["F", "1a", 0.8995, 0.9414, 0.3108]], "relaxed_in": "r²SCAN+U (U = 1 eV on V)", "before_relaxation": {"source": "a calculated one from the Alexandria database", "space_group": "P1", "cell": {"a": 5.619, "b": 5.621, "c": 7.354, "alpha": 72.39, "beta": 72.79, "gamma": 71.68}, "sites": [["V", "1a", 0, 0, 0], ["V", "1a", 0.0026, 0.0787, 0.5186], ["V", "1a", 0.3113, 0.3723, 0.1771], ["V", "1a", 0.3577, 0.3617, 0.6723], ["V", "1a", 0.6483, 0.7184, 0.8371], ["V", "1a", 0.6515, 0.7179, 0.3433], ["O", "1a", 0.1041, 0.1446, 0.7058], ["O", "1a", 0.3003, 0.7229, 0.0114], ["O", "1a", 0.3466, 0.0226, 0.3421], ["O", "1a", 0.5594, 0.6058, 0.637], ["O", "1a", 0.6479, 0.0711, 0.6635], ["O", "1a", 0.7601, 0.7996, 0.045], ["O", "1a", 0.953, 0.4036, 0.3481], ["F", "1a", 0.0347, 0.6784, 0.6684], ["F", "1a", 0.2231, 0.2634, 0.9736], ["F", "1a", 0.4225, 0.477, 0.3726], ["F", "1a", 0.699, 0.3305, 0.0091], ["F", "1a", 0.9011, 0.9397, 0.3105]]}}, "values": {"formation_energy_eV_per_atom": -2.764, "energy_above_hull_meV_per_atom": 24, "band_gap_eV": 0.64, "gap_is_direct": false, "least_direct_gap_eV": 0.68, "density_g_per_cm3": 4.39, "volume_Å3_per_atom": 10.76, "magnetic_order": "ferromagnetic", "kind_of_order_is_decided_in_this_method": true, "net_moment_μB_per_formula_unit": 11.0, "dimensions_of_bonding": 3, "is_polar": true, "nearest_neighbours_Å": {"V–O": 1.77, "V–F": 1.97}, "neighbours": {"V1": "3 O (1 at 1.85, 1 at 1.87 and 1 at 1.99 Å) and 3 F (1 at 2.06, 1 at 2.09 and 1 at 2.13 Å) [VO₃F₃ octahedron, uneven bonds, angles 76 to 108°]", "V2": "4 O at 1.77 to 1.97 Å and 2 F at 2.11 and 2.15 Å [VO₄F₂ octahedron, uneven bonds, angles 76 to 102°]", "V3 and V4": "3 O at 1.87 to 2.04 Å and 3 F at 1.97 to 2.11 Å [VO₃F₃ octahedron, angles 77 to 103°]", "V5 and V6": "4 O at 1.94 to 2.01 Å and 2 F at 2.03 to 2.11 Å [VO₄F₂ octahedron, angles 77 to 109°]", "O1": "3 V (1 at 1.77, 1 at 1.99 and 1 at 2.04 Å)", "O2, O3, O5 and O7": "3 V at 1.84 to 1.98 Å", "O4 and O6": "3 V at 1.87 to 2.01 Å", "F1, F4 and F5": "3 V at 2.03 to 2.15 Å", "F2": "3 V (1 at 1.97, 1 at 2.04 and 1 at 2.13 Å)", "F3": "3 V (1 at 1.99, 1 at 2.02 and 1 at 2.03 Å)"}, "shortest_distances_of_other_pairs_Å": {"V–V": 2.9}, "lowest_mixture_of_other_formulas": [{"formula": "VOF", "space_group": "Pmn2_1", "share_of_atoms": 0.667, "formation_energy_eV_per_atom": -2.847, "structure_is_from": "our own calculations"}, {"formula": "V2O3F", "space_group": "Imma", "share_of_atoms": 0.333, "formation_energy_eV_per_atom": -2.67, "structure_is_from": "the Materials Project"}], "energy_above_that_mixture_meV_per_atom": 24}, "notes_on_the_results": {"notes": ["Through their 3 O and 3 F, V1, V3 and V4 each share edges with 2 V, and corners with 8 V (V–O/F–V 125 to 134°). Through their 4 O and 2 F, V2, V5 and V6 each share edges with 2 V, and corners with 8 V (V–O/F–V 125 to 134°).", "Another structure of this formula, one from the Materials Project in space group Pm, lies 2 meV per atom above the crystal, which counts as a tie, and has nearly the same volume.", "Occupations of the d shells' natural orbitals, out of 1 for each spin, with U = 1 eV on V: V1, majority 0.98, 0.92, 0.29, 0.22, 0.19 and minority 0.21, 0.18, 0.11, 0.08, 0.07; V2, majority 0.98, 0.38, 0.35, 0.33, 0.27 and minority 0.26, 0.25, 0.14 × 2, 0.09; V3, majority 0.97, 0.96, 0.28, 0.22, 0.19 and minority 0.22, 0.15, 0.10, 0.07, 0.06; V4, majority 0.98, 0.96, 0.30, 0.21, 0.17 and minority 0.22, 0.15, 0.11, 0.07, 0.06. Other sites are left out.", "The electrons with a U may settle in several states, and this is the lowest that a search found in this cell.", "The band gap is indirect, from a point near k = (−0.21, 0.09, 0.34) to a point near k = (0.05, 0.12, 0.07). Both edges of the gap belong to the majority spin. The least direct gap within one spin lies at a point near k = (−0.1, 0.05, 0.15). Here k is in the reciprocal axes of the conventional cell."]}, "run_times": {"relaxation_and_ground_state": ["The learned potential PET-OMat, first guess at the structure, which DFT may not use (18 atoms): 10 s on 4 vCPUs (AMD EPYC).", "r²SCAN+U single point, 58 runs (spin-polarised): from 11 s (18 atoms, 60 k-points, light settings) to 3.5 min (36 atoms, 112 k-points) on 16 vCPUs, summing to 39 min.", "r²SCAN+U single point, 3 runs (18 atoms, light settings): from 31 s (60 k-points) to 47 s (36 k-points, spin-polarised) on 4 vCPUs (Intel Xeon), summing to 2.0 min.", "r²SCAN+U search for the lowest filling of the orbitals, 2 runs (18 atoms, 18 k-points, spin-polarised, light settings): 46 s to 2.3 min each on 4 vCPUs (Intel Xeon).", "r²SCAN+U relaxation, 8 runs (spin-polarised): from 76 s (18 atoms, 112 k-points, 7 steps) to 10 min (36 atoms, 60 k-points, 12 steps) on 16 vCPUs (Intel Xeon), summing to 29 min.", "r²SCAN+U single point with band energies, 3 runs (18 atoms, 224 k-points, spin-polarised): from 26 s (bands at 30 k-points) to 2.1 min (bands at 326 k-points) on 16 vCPUs, summing to 3.7 min.", "Together these used 20 vCPU-hours."]}}